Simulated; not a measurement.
{"formula": "TlBa2(OH)7", "space_group": "C2/c", "property": "elastic stiffness", "method": {"name": "r²SCAN, from the stresses under strains of about 1% with the atoms relaxed, at 0 K", "program": "dft", "known_error": "In our tests of r²SCAN on semiconductors and insulators without moments, the bulk modulus was typically 6% from the measured one (167 crystals), and the shear modulus 4%, mostly too high (57)."}, "notes": ["The constants are the independent ones, in Voigt's notation, with x along a and y in the plane of a and b.", "The first three moduli are a polycrystal's, as Hill's means of Reuss's and Voigt's bounds, and they give the sound speeds and the Debye temperature. The hydrostatic bulk modulus is a single crystal's, in the limit of zero pressure. The minimum conductivity is Cahill's estimate of what vibrations alone would carry in the same solid fully disordered, at high temperature, and isn't the crystal's.", "An elastically stable crystal can still have unstable vibrations.", "The values leave out spin–orbit coupling.", "The remaining notes are on the crystal's structure and ground state.", "The gap in r²SCAN is typically 20 to 30% too narrow, by our tests."], "structure": {"cell": {"a": 11.915, "b": 6.512, "c": 10.591, "beta": 98.65}, "sites": [["Tl", "4c", 0.25, 0.25, 0], ["Ba", "8f", 0.1197, 0.1885, 0.6327], ["O", "4e", 0, 0.5099, 0.25], ["O", "8f", 0.0972, 0.051, 0.8986], ["O", "8f", 0.1678, 0.4539, 0.4575], ["O", "8f", 0.1894, 0.2081, 0.196], ["H", "4e", 0, 0.362, 0.25], ["H", "8f", 0.1073, 0.4834, 0.3855], ["H", "8f", 0.1322, 0.0603, 0.3577], ["H", "8f", 0.1385, 0.3222, 0.2023]], "relaxed_in": "r²SCAN", "starting_structure": "a calculated one from the Materials Project"}, "values": {"bulk_modulus_GPa": 43.8, "shear_modulus_GPa": 16.4, "young_modulus_GPa": 43.8, "poisson_ratio": 0.33, "elastically_stable": true, "elastic_constants_GPa": {"C11": 69.5, "C12": 29.3, "C13": 34.2, "C22": 58.6, "C23": 35.4, "C33": 71.7, "C44": 12.9, "C55": 25.2, "C66": 17.2, "C15": 1.7, "C25": -6.4, "C35": 4.4, "C46": -5.8}, "density_g_per_cm3": 4.89, "hydrostatic_bulk_modulus_GPa": 43.5, "bulk_modulus_bounds_GPa": [43.5, 44.2], "shear_modulus_bounds_GPa": [15.1, 17.8], "universal_anisotropy_index": 0.91, "bulk_over_shear_modulus": 2.67, "young_moduli_along_x_y_z_GPa": [49.2, 35.3, 43.4], "linear_compressibilities_along_x_y_z_per_TPa": [7.43, 10.3, 5.23], "longitudinal_sound_speed_km_per_s": 3.67, "transverse_sound_speed_km_per_s": 1.83, "mean_sound_speed_km_per_s": 2.06, "debye_temperature_K": 268, "minimum_lattice_thermal_conductivity_W_per_m_K": 0.78}, "ground_state": {"method": "r²SCAN", "program": "dft", "energy_above_hull_meV_per_atom": 0, "magnetic_order": "none"}, "run_times": {"this_property": ["r²SCAN relaxation in a fixed cell for the elastic constants, 9 runs (34 atoms, 50 k-points): from 12 s (1 step) to 51 s (7 steps) on 16 vCPUs (AMD EPYC), summing to 4.2 min."]}}